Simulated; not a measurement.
{"material": "amorphous La₃₂Nb₂₈Zr₂₈Bi₁₂ oxide", "nominal_atomic_percent": {"Bi": 4.11, "La": 10.96, "Nb": 9.59, "O": 65.75, "Zr": 9.59}, "how_its_cells_were_made": "The learned potential PET-MAD-S 1.6 cooled 6 melts of about 97 atoms (starting temperature 3900 to 4500 K) at 85 to 99 K/ps, with its pressure corrected to DFT's, to 45% of their starting temperature, and then to 300 K in a few ps. VASP, in r²SCAN+rVV10 without spin, then relaxed each glass's atoms and volume at 0 K. Springs kept the hot anions from pairing. So fast a quench leaves more disorder than a real glass has, and the composition may really crystallise or unmix.", "cell": "Number 1 of 6. One cell's values scatter about the glass's.", "atoms_in_the_cell": {"Bi": 4, "La": 11, "Nb": 9, "O": 65, "Zr": 10}, "structure": {"method": "A learned potential's quench, last relaxed in r²SCAN+rVV10 by our DFT code.", "cubic_cell_side_angstrom": 11.238, "positions_angstrom": {"Bi": [[10.05, 5.2, 6.5], [8.51, 2.13, 8.25], [10.32, 9.61, 8.8], [0.43, 8.19, 4.7]], "La": [[6.27, 5.72, 4.32], [5.81, 10.94, 8.73], [5.2, 10.03, 4.94], [6.79, 2.1, 4.59], [1.01, 9.38, 0.96], [4.36, 7.33, 10.28], [1.36, 3.4, 8.7], [9.53, 5.79, 10.41], [9.17, 10.73, 2.61], [11.05, 1.67, 4.89], [2.33, 4.49, 5.22]], "Nb": [[9.45, 7.02, 2.51], [6.74, 5.01, 8.12], [2.33, 10.12, 8.23], [1.52, 5.87, 0.58], [3.43, 7.67, 3.14], [9.07, 3.44, 2.5], [3.2, 1.33, 10.99], [8.55, 10.73, 6.06], [7.34, 8.62, 0.01]], "O": [[10.46, 8.75, 2.73], [3.23, 2.95, 10.22], [2.14, 9.14, 3.03], [3.41, 0.18, 9.51], [7.82, 7.34, 3.23], [10.4, 6.49, 4.06], [2.44, 5.79, 7.26], [5.44, 9.44, 10.87], [4.97, 0.46, 3.1], [8.39, 1.55, 10.47], [6.51, 6.57, 6.57], [2.2, 4.66, 1.97], [8.27, 0.05, 8.01], [4.82, 8.96, 2.64], [10.12, 10.59, 4.99], [1.61, 0.4, 7.35], [1.48, 9.74, 9.91], [10.71, 1.86, 8.93], [2.01, 6.77, 4.12], [9.11, 1.71, 3.4], [10.96, 5.18, 8.52], [8.94, 7.85, 0.66], [2.97, 8.1, 8.23], [9.21, 8.99, 7.0], [4.42, 5.25, 5.67], [4.45, 6.01, 2.73], [5.32, 4.11, 0.39], [7.25, 10.05, 1.39], [6.52, 7.0, 11.1], [4.31, 7.82, 5.02], [0.78, 0.86, 2.7], [2.83, 7.34, 1.13], [1.23, 1.44, 11.18], [5.33, 3.58, 3.54], [3.14, 10.88, 1.16], [7.93, 9.06, 9.51], [5.29, 1.1, 6.04], [5.01, 5.56, 8.57], [7.02, 3.87, 6.74], [7.52, 4.25, 9.73], [2.87, 2.96, 7.07], [0.09, 6.91, 0.99], [5.53, 8.2, 8.36], [10.23, 2.52, 1.01], [7.5, 10.89, 4.44], [8.15, 4.17, 3.98], [0.21, 3.66, 6.21], [2.08, 6.21, 10.04], [0.57, 4.3, 11.24], [3.05, 2.25, 1.74], [9.29, 5.26, 1.62], [2.44, 2.11, 4.54], [8.23, 6.28, 8.39], [10.28, 10.62, 0.41], [6.28, 1.95, 8.98], [10.69, 7.67, 9.44], [3.98, 10.43, 7.28], [7.59, 2.88, 1.49], [8.83, 1.43, 6.02], [11.08, 3.5, 3.22], [0.79, 9.08, 7.45], [0.15, 6.77, 6.43], [5.22, 1.12, 0.19], [2.97, 10.88, 4.87], [6.83, 9.73, 6.6]], "Zr": [[2.75, 0.52, 3.12], [3.29, 1.19, 6.29], [4.26, 4.04, 1.99], [1.12, 7.06, 8.23], [7.39, 8.07, 7.66], [0.95, 2.87, 1.65], [6.59, 2.68, 10.88], [10.35, 1.19, 10.8], [4.25, 6.78, 6.93], [5.22, 10.59, 1.42]]}}, "density": {"method": "The volume that VASP's r²SCAN+rVV10 gave after the learned potential's quench.", "known_error": "It was 4% from the measured density (root mean square) in 45 oxide glasses and dense films.", "g_per_cm3": 6.03}, "thermal_conductivity": {"method": "Calculated by the harmonic theory of Allen and Feldman, in r²SCAN+rVV10 without spin, by our plane-wave PAW DFT code. That relaxed the cell's atoms again at its volume, to 0.003 eV/Å, and found its force constants by perturbation theory, at 500 eV and Γ. They were interpolated to 4×4×4 wavevectors, with the long-ranged forces of the Born charges. A mode's diffusivity sums its couplings to the others by the heat flux, and we gave that sum's delta function a Gaussian's standard deviation of 1 meV, which is four spacings of the lower half of the modes. The modes have Bose–Einstein statistics, and the structure is frozen at every temperature. Anharmonicity, the long free paths of sound waves, any electrons' heat and a film's interfaces are left out.", "known_error": "It usually reads low, and it failed its check on films. For about 55 bulk oxide glasses at room temperature, it gave a median 0.8 of the measured value, and 0.65 to 1.1 for eight in ten. About a quarter of those were measured as diffusivities, which we multiplied by our own heat capacities. For 19 oxide and nitride films the median was 0.8 too, but that range was 0.5 to 1.6, and it predicted the changes between one laboratory's films no better than assuming none. In–Zn and In–Ga–Zn oxides read 0.45 to 0.75, and no oxide of Hf or Zr could be checked. Other temperatures are nearly unchecked, and the cold values can be much lower still, as Si₃N₄'s was at 100 K.", "at_300_k_w_per_m_k": 0.718, "along_x_y_and_z_at_300_k_w_per_m_k": [0.739, 0.71, 0.704], "by_temperature_w_per_m_k": {"100 K": 0.362, "150 K": 0.499, "200 K": 0.598, "250 K": 0.668, "300 K": 0.718, "400 K": 0.779, "500 K": 0.813, "600 K": 0.833}}, "dielectric_response": {"method": "Perturbation theory in r²SCAN+rVV10 by our DFT code, on a shifted 2×2×2 mesh, with the ions' part from the harmonic modes at Γ. One soft mode can dominate that part in a cell.", "known_error": "These weren't themselves checked against measurements. In 356 oxide cells both constants were a median 2% above those of a method in VASP, whose static constant erred by about 25% against measured oxides. That one was 1.6 to 1.8 times too high for five of nine films with much La or Zr, and only 0.4 to 0.6 of the four highest measured constants, those of Nb₂O₅, SrTa₂O₆, LaLuO₃ and a bismuth borate.", "electronic_dielectric_constant": 4.6, "static_dielectric_constant": 29.6, "mean_born_charges_e": {"Bi": 4.02, "La": 4.38, "Nb": 5.7, "O": -2.55, "Zr": 5.03}}, "run_times": ["r²SCAN+rVV10 relaxation, perturbation theory with a field and Allen–Feldman sums in our DFT code (99 atoms): 690 s on 16 vCPUs (AMD EPYC)."]}